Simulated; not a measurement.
{"formula": "Zr2Fe3Al", "space_group": "R-3m", "property": "plasma frequency and Fermi velocity", "method": {"name": "r²SCAN", "program": "The DFT code and BoltzTraP2 26.3.1", "known_error": "In our tests on 28 metals, its plasma frequencies missed the measured ones by 13% in the median and were mostly too high, most of all in the magnets Fe and FeSn, at 1.7 and 2.6 times the measured."}, "notes": ["BoltzTraP2 interpolated the bands from 2128 irreducible k-points. The sums over the Fermi surface are at 300 K, without spin–orbit coupling. The plasma frequency is Drude's, unscreened. All electrons are taken to have one mean free path λ, which isn't calculated. Correlations that make electrons heavier are left out.", "These are the figures of the magnetic order that is given, and can change much with that order.", "The remaining notes are on the crystal's structure and ground state.", "r²SCAN puts the magnetic metals Cr, Fe and Co too low in energy beside many of their compounds, so one that has been made can seem unstable, most of all where that element is among its competing phases.", "r²SCAN can give a metal moments that are too large, or that the real one lacks, and can choose the wrong order."], "caution": "The crystal's structure or ground state is in some doubt; see the notes after the results.", "structure": {"cell": {"a": 5.037, "c": 12.55}, "sites": [["Zr", "6c", 0, 0, 0.378], ["Fe", "9d", 0.5, 0, 0.5], ["Al", "3a", 0, 0, 0]], "relaxed_in": "r²SCAN", "starting_structure": "a calculated one from the Alexandria database"}, "values": {"plasma_frequency_eV": 2.7, "rms_fermi_velocity_1e5_m_per_s": 2.32, "resistivity_times_mean_free_path_1e-16_ohm_m2": 17.0, "lowest_plasma_frequency_eV": 2.64, "highest_plasma_frequency_eV": 2.73, "resistivity_times_mean_free_path_along_best_axis_1e-16_ohm_m2": 16.2, "resistivity_times_mean_free_path_along_worst_axis_1e-16_ohm_m2": 18.8}, "ground_state": {"method": "r²SCAN", "program": "dft", "energy_above_hull_meV_per_atom": 15, "magnetic_order": "antiferromagnetic"}, "notes_on_the_results": {"notes": ["The plasma frequency is 2.73 eV in the ab plane and 2.64 along c, with a root mean square of 2.70. On their own k-mesh, these sums have 0.79 states per eV and atom at the Fermi level.", "The resistivity times λ is 16.2 × 10⁻¹⁶ Ω m² in the ab plane and 18.8 along c, with a harmonic mean of 17.0.", "The remaining notes are on the crystal's structure and ground state.", "The crystal lies 15 meV per atom above another structure of this formula, one from the Materials Project in space group P6_3/mmc."]}, "run_times": {"this_property": ["r²SCAN single point with band energies, 13 runs (12 atoms, 512 k-points, spin-polarised): from 15 s (bands at 58 k-points) to 64 s (bands at 320 k-points) on 16 vCPUs, summing to 8.9 min.", "BoltzTraP2, band interpolation and Boltzmann transport, 5 runs (12 atoms, 12 bands): from 6 s (58 irreducible k-points) to 40 s (2,128 irreducible k-points) on 4 vCPUs (AMD EPYC), summing to 67 s.", "Together these used 2.5 vCPU-hours."]}}